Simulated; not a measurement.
{"film": "amorphous GeSe", "guest": "Pt", "method": "Plane-wave PAW DFT in our DFT code, at Γ, in fixed periodic cells with one added atom of the guest. Many starts were proposed by a learned potential, and r²SCAN found every structure here, with a cutoff of 330 eV, coarse grids and a held total spin. Energies are single points at those structures, with a free spin and the program's search for lower electronic states, in r²SCAN, r²SCAN+rVV10 and PBEsol at 570 eV, and in HSE06 and DD-PBE0 at 510 eV. (The cutoffs are smooth, and the program's warnings quote their upper ends, 10% higher.) Another method may prefer another site, spin or path than r²SCAN's. DD-PBE0 is PBE0 with 1/ε∞ of exact exchange, here 0.11. A full shell with a wide gap was tested for a magnetic state only in r²SCAN. There is no spin–orbit coupling, and no thermal or zero-point term. A cell's highest filled and lowest empty Kohn–Sham levels are given where they lie at the guest, shifted for its images, which can put them outside the gap.", "cells": "The film is modelled by 6 periodic cells, with no surface, which were chosen from 10 for a low energy and a wide gap. First a learned NEP potential quenched them from the melt at a median rate of about 0.5 K/ps under 0.3 GPa, and the learned PET-MAD-S 1.6 annealed those. r²SCAN, in an earlier build of our DFT code, then aged each by keeping whichever of over 100 local disturbances lowered it, and r²SCAN+rVV10 relaxed it to zero stress. This record uses 2 of them.", "check_against_measurements": "We found no measured energy of solution or charge level to check these against. In As₂Se₃, cells with Cu, Ag or Au are stablest at −1 at mid-gap, while tracers of all three drift as about +1 in the real glass. In HSE06, +1 lies under 0.1 eV higher (4% of the gap or less). The guest's Bader charge is nearly the same at both, so the glass holds the two further electrons. Ten ions' bonds in silica, two silicate glasses and As₂Se₃ were a mean of 3.7% from those in X-ray absorption, and mostly too long, which missed our mark of 3%. The measured ions have compensating charges nearby, which these lack, and six are in a glass of another composition.", "known_errors": "Cells scatter by a median 0.14 eV, and in 10 trials another seed's first search moved the stablest energy by a mean of 0.15 eV (each about 6% of a typical one), and at worst by 0.65 eV. In cells four times as large, 9 energies at charge +1 moved by a mean of 0.02 eV (about 1%), 16 at +2 by 0.10 eV (2%), and 10 at higher charges by 0.25 eV (5%), and at worst by 0.53 eV. About a tenth of charged sites have a potential that is centred away from the guest, and can be further off. VASP's r²SCAN, at the same structures, differed from 21 energies of solution by a mean of 0.04 eV (1.5%). A search twice as hard found a site over 0.1 eV lower for 16 of 81 charges, and ended that much higher for 3. Real films have rarer and deeper sites, and other defects, than a few small cells do, and their density may differ.", "film_alone": {"atoms_in_a_cell": {"Ge": 52, "Se": 52}, "density_g_per_cm3": 4.72, "r²SCAN_permittivity_at_Γ_as_a_median_of_three_cells": {"static": 15.19, "optical": 8.98}, "gap_at_Γ_eV": {"r²SCAN": 0.98, "r²SCAN+rVV10": 0.97, "PBEsol": 0.78, "HSE06": 1.33, "DD-PBE0": 1.3}}, "definitions": "An energy of solution is that of moving one atom from its own crystal (fcc Pt, relaxed in each semilocal method on a dense mesh), or from the vacuum, to the lowest site found in a cell. Any electrons go to or from the middle of that method's gap. A real contact sets another Fermi level, and each eV higher adds the charge × 1 eV, so a negative energy needn't mean that the metal dissolves. A charge is the whole cell's, and needn't be the guest's oxidation state. Its images are corrected by Kumagai and Oba's scheme. Charges from −1 to +4 were tried. A learned potential relaxed over 100 starts in a cell, in its voids and its bonds, and at each charge r²SCAN relaxed the lowest few and some others. The guest replaces no atom, so a slow reaction with the film could end lower. A charge has values only if r²SCAN leaves no loose electron, hole or spin in the film in at least half of the cells, though the film's own bonds may take up or give a pair of electrons. A level under 0 or over the gap lies in a band. Two of the film's atoms count as bonded up to 0.33 Å over their covalent radii's sum, unless both are Si, Ge, B or P and they share two or more N, O or C neighbours. A bond is listed as broken or made only if their distance also changes by over 0.5 Å, and a metal's contacts with metals, Si or Ge aren't listed.", "stablest_charge_at_mid-gap": {"r²SCAN": "0", "r²SCAN+rVV10": "0", "PBEsol": "0", "HSE06": "0", "DD-PBE0": "0"}, "its_mean_energy_of_solution_eV": {"from_its_crystal": {"r²SCAN": -0.78, "r²SCAN+rVV10": -0.78, "PBEsol": -0.75}, "from_the_free_atom": {"r²SCAN": -6.45, "r²SCAN+rVV10": -6.88, "PBEsol": -7.17, "HSE06": -5.77, "DD-PBE0": -5.96}}, "references'_moments_μB": {"the_free_atom": 2.0}, "mean_charge_levels_over_the_valence_edge_eV": {"r²SCAN": {"+4/+2": -0.34, "+2/0": 0.28}, "r²SCAN+rVV10": {"+4/+2": -0.35, "+2/0": 0.27}, "PBEsol": {"+4/+2": -0.35, "+2/0": 0.23}, "HSE06": {"+4/+2": -0.11, "+2/0": 0.45}, "DD-PBE0": {"+4/+2": -0.1, "+2/0": 0.45}}, "methods_agree_on": {"the_stablest_charge": true, "the_sign_from_its_crystal": true, "the_sign_from_the_free_atom": true}, "by_charge": {"0": {"mean_from_its_crystal_eV": {"r²SCAN": -0.78, "r²SCAN+rVV10": -0.78, "PBEsol": -0.75}, "mean_from_the_free_atom_eV": {"r²SCAN": -6.45, "r²SCAN+rVV10": -6.88, "PBEsol": -7.17, "HSE06": -5.77, "DD-PBE0": -5.96}, "r²SCAN_lowest_sites": {"cell 1": {"from_its_crystal_eV": -0.76, "film's_bonds_changed": {"broken": {"Ge–Ge": 1}}, "neighbours_Å": "Ge 2.39, Ge 2.42, Ge 2.45, Se 2.47", "guest's_Bader_charge_e": -0.49, "cell's_moment_μB": 0, "atoms_within_3.6_Å_of_the_guest_xyz": "Ge 1.47 -0.89 1.66; Ge 1.12 -0.76 -2.01; Ge -1.29 0.50 2.03; Se -1.07 1.85 -1.24; Se 2.15 2.44 -0.93; Ge -3.13 -1.40 -0.53; Se -0.08 2.71 2.34"}, "cell 2": {"from_its_crystal_eV": -0.81, "film's_bonds_changed": {"broken": {"Ge–Se": 2}, "made": {"Ge–Se": 1}}, "neighbours_Å": "Ge 2.37, Ge 2.47, Ge 2.54, Se 2.58, Se 2.64, Se 2.90", "guest's_Bader_charge_e": -0.48, "cell's_moment_μB": 0, "atoms_within_3.6_Å_of_the_guest_xyz": "Ge -0.09 1.62 -1.72; Ge 1.42 -1.07 -1.72; Ge 2.06 1.11 1.00; Se -0.01 -1.60 2.03; Se -1.43 1.67 1.46; Se -2.25 -1.39 -1.19"}}}, "+1": {"mean_from_its_crystal_eV": {"r²SCAN": -0.51, "r²SCAN+rVV10": -0.5, "PBEsol": -0.56}, "mean_from_the_free_atom_eV": {"r²SCAN": -6.17, "r²SCAN+rVV10": -6.61, "PBEsol": -6.98, "HSE06": -5.44, "DD-PBE0": -5.68}, "r²SCAN_lowest_sites": {"cell 1": {"from_its_crystal_eV": -0.26, "charge_correction_in_that_eV": 0.06, "film's_bonds_changed": {"broken": {"Ge–Ge": 1}}, "neighbours_Å": "Se 2.47, Ge 2.48, Ge 2.50, Ge 2.50, Se 2.60, Se 2.73", "guest's_Bader_charge_e": -0.36, "cell's_moment_μB": 1.0, "guest's_Hirshfeld_moment_μB": 0.15, "atoms_within_3.6_Å_of_the_guest_xyz": "Se 0.12 0.16 2.47; Ge -1.59 1.86 -0.39; Ge 1.97 1.53 0.06; Ge -1.98 -1.50 0.31; Se 0.22 -0.04 -2.59; Se 1.34 -2.35 -0.36"}, "cell 2": {"from_its_crystal_eV": -0.75, "charge_correction_in_that_eV": 0.04, "film's_bonds_changed": {"broken": {"Ge–Se": 2, "Ge–Ge": 1}, "made": {"Ge–Se": 1}}, "neighbours_Å": "Ge 2.38, Ge 2.49, Ge 2.50, Se 2.60, Se 2.64, Se 2.66", "guest's_Bader_charge_e": -0.43, "cell's_moment_μB": 1.0, "guest's_Hirshfeld_moment_μB": 0.08, "atoms_within_3.6_Å_of_the_guest_xyz": "Ge -0.07 1.67 -1.70; Ge 1.42 -1.07 -1.74; Ge 1.98 1.11 1.06; Se 0.01 -1.60 2.05; Se -2.03 -1.29 -1.10; Se -1.40 1.71 1.49"}}}, "+2": {"mean_from_its_crystal_eV": {"r²SCAN": -0.35, "r²SCAN+rVV10": -0.34, "PBEsol": -0.44}, "mean_from_the_free_atom_eV": {"r²SCAN": -6.02, "r²SCAN+rVV10": -6.45, "PBEsol": -6.86, "HSE06": -5.34, "DD-PBE0": -5.55}, "r²SCAN_lowest_sites": {"cell 1": {"from_its_crystal_eV": -0.09, "charge_correction_in_that_eV": 0.25, "film's_bonds_changed": {"broken": {"Ge–Ge": 1, "Ge–Se": 1}}, "neighbours_Å": "Se 2.46, Ge 2.50, Ge 2.50, Ge 2.50, Se 2.56, Se 2.76", "guest's_Bader_charge_e": -0.33, "cell's_moment_μB": 0, "atoms_within_3.6_Å_of_the_guest_xyz": "Se 0.10 0.16 2.46; Ge -1.96 -1.52 0.30; Ge 1.99 1.49 0.13; Ge -1.60 1.88 -0.38; Se 0.25 -0.04 -2.55; Se 1.36 -2.37 -0.36"}, "cell 2": {"from_its_crystal_eV": -0.61, "charge_correction_in_that_eV": 0.2, "film's_bonds_changed": {"broken": {"Ge–Se": 3, "Ge–Ge": 1}, "made": {"Ge–Se": 3}}, "neighbours_Å": "Ge 2.39, Ge 2.47, Ge 2.49, Se 2.56, Se 2.58, Se 2.66", "guest's_Bader_charge_e": -0.39, "cell's_moment_μB": 0, "atoms_within_3.6_Å_of_the_guest_xyz": "Ge -0.09 1.66 -1.72; Ge 1.92 1.12 1.08; Ge 1.38 -1.11 -1.75; Se -1.93 -1.30 -1.06; Se 0.00 -1.58 2.04; Se -1.38 1.71 1.50"}}}, "+3": {"mean_from_its_crystal_eV": {"r²SCAN": 0.54, "r²SCAN+rVV10": 0.55, "PBEsol": 0.35}, "mean_from_the_free_atom_eV": {"r²SCAN": -5.13, "r²SCAN+rVV10": -5.56, "PBEsol": -6.06, "HSE06": -4.42, "DD-PBE0": -4.71}, "r²SCAN_lowest_sites": {"cell 1": {"from_its_crystal_eV": 0.64, "charge_correction_in_that_eV": 0.57, "film's_bonds_changed": {"broken": {"Ge–Ge": 1, "Ge–Se": 1}}, "neighbours_Å": "Se 2.47, Ge 2.50, Ge 2.51, Ge 2.51, Se 2.56, Se 2.76", "guest's_Bader_charge_e": -0.32, "cell's_moment_μB": 1.0, "guest's_Hirshfeld_moment_μB": 0.01, "atoms_within_3.6_Å_of_the_guest_xyz": "Se 0.10 0.16 2.46; Ge -1.95 -1.54 0.28; Ge -1.56 1.92 -0.39; Ge 1.99 1.52 0.13; Se 0.26 -0.07 -2.55; Se 1.38 -2.37 -0.35"}, "cell 2": {"from_its_crystal_eV": 0.43, "charge_correction_in_that_eV": 0.47, "film's_bonds_changed": {"broken": {"Ge–Se": 3, "Ge–Ge": 1}, "made": {"Ge–Se": 2}}, "neighbours_Å": "Ge 2.43, Ge 2.43, Ge 2.55, Se 2.61, Se 2.62, Se 2.71", "guest's_Bader_charge_e": -0.38, "cell's_moment_μB": 1.0, "guest's_Hirshfeld_moment_μB": 0.12, "atoms_within_3.6_Å_of_the_guest_xyz": "Ge 0.90 0.05 -2.26; Ge -1.14 2.14 -0.23; Ge 1.66 1.49 1.23; Se -0.52 -0.82 2.43; Se 1.21 -2.32 -0.12; Se -2.37 -0.91 -0.94; Ge 1.59 -1.90 2.22"}}}, "+4": {"mean_from_its_crystal_eV": {"r²SCAN": 1.31, "r²SCAN+rVV10": 1.34, "PBEsol": 1.03}, "mean_from_the_free_atom_eV": {"r²SCAN": -4.36, "r²SCAN+rVV10": -4.77, "PBEsol": -5.38, "HSE06": -3.79, "DD-PBE0": -4.04}, "r²SCAN_lowest_sites": {"cell 1": {"from_its_crystal_eV": 1.56, "charge_correction_in_that_eV": 0.94, "film's_bonds_changed": {"broken": {"Ge–Se": 9, "Ge–Ge": 2}, "made": {"Ge–Se": 9}}, "neighbours_Å": "Ge 2.39, Ge 2.43, Se 2.53, Se 2.53, Se 2.55", "guest's_Bader_charge_e": -0.29, "cell's_moment_μB": 0, "atoms_within_3.6_Å_of_the_guest_xyz": "Ge -0.17 0.87 2.22; Ge -0.16 -2.30 0.78; Se -2.04 1.28 -0.75; Se 2.43 0.70 0.03; Se 0.33 -1.01 -2.31; Ge 2.23 0.33 -2.35; Ge 1.87 3.02 0.31"}, "cell 2": {"from_its_crystal_eV": 1.06, "charge_correction_in_that_eV": 0.94, "film's_bonds_changed": {"broken": {"Ge–Se": 3, "Ge–Ge": 1}, "made": {"Ge–Se": 2}}, "neighbours_Å": "Ge 2.43, Ge 2.46, Ge 2.49, Se 2.59, Se 2.63, Se 2.68", "guest's_Bader_charge_e": -0.36, "cell's_moment_μB": 0, "atoms_within_3.6_Å_of_the_guest_xyz": "Ge -1.13 2.14 -0.27; Ge 0.98 0.02 -2.26; Ge 1.48 1.44 1.39; Se -2.25 -0.90 -0.91; Se -0.48 -0.91 2.42; Se 1.27 -2.36 -0.15; Ge 1.68 -1.90 2.17"}}}}, "charges_with_no_value": {"−1": "In r²SCAN an electron lies in the film, away from the guest, in most or all of the cells."}, "doubts": ["Some of these results are doubtful; see the notes after them."], "notes_on_the_results": {"doubts": ["At charge +1 in cell 1, in PBEsol, much of the spin lies in the film, away from the guest.", "At charge +1 in cell 1, the program questions the state or energy in HSE06 and DD-PBE0 (gap_may_close).", "At charge +3 in cell 1, in r²SCAN, r²SCAN+rVV10, PBEsol, HSE06 and DD-PBE0, a hole lies in the film, or in a new bond between its anions.", "At charge +3 in cell 1, the program questions the state or energy in HSE06 and DD-PBE0 (gap_may_close).", "At charge +3 in cell 2, the film ends 0.10 eV lower in r²SCAN once the guest is taken out again, and that gain isn't counted.", "At charge +4 in cell 1, in r²SCAN, r²SCAN+rVV10 and PBEsol, a hole lies in the film, or in a new bond between its anions.", "At charge +4 in cell 2, the film ends 0.10 eV lower in r²SCAN once the guest is taken out again, and that gain isn't counted."]}, "run_times": ["the guest's starting places, by geometry alone, 2 runs: 8 to 10 s each on 4 vCPUs (AMD EPYC 9755).", "relaxations with a learned potential, and not DFT, 24 runs (105 atoms): 2 to 19 s each on one shared H100.", "relaxations at each charge, in r²SCAN at the searches' cutoff, in our DFT code, 2 runs (105 atoms): 220 to 331 s each on one H100.", "single points in r²SCAN, then r²SCAN+rVV10, then PBEsol, with the search for lower states, in our DFT code, 12 runs (104 to 105 atoms): 242 to 1,698 s each on 8 vCPUs (AMD EPYC, AMD EPYC 9755).", "single points in HSE06, then DD-PBE0, with the search for lower states, in our DFT code, 2 runs (104 atoms): 42 to 49 s each on one H200.", "single points in HSE06, then DD-PBE0, with the search for lower states, in our DFT code, 10 runs (105 atoms): 41 to 72 s each on one H100.", "relaxations of the film with the guest taken out, in r²SCAN at the searches' cutoff, in our DFT code, 2 runs (104 atoms): 1,518 to 2,249 s each on 4 vCPUs (AMD EPYC 9755).", "single points in r²SCAN, with the search for lower states, in our DFT code, 2 runs (104 atoms): 498 to 892 s each on 8 vCPUs (AMD EPYC 9755).", "the free atom in r²SCAN, in our DFT code (1 atoms): 597 s on 8 vCPUs (Intel Xeon).", "the free atom in r²SCAN+rVV10, in our DFT code (1 atoms): 1,055 s on 8 vCPUs (Intel Xeon).", "the free atom in PBEsol, in our DFT code (1 atoms): 42 s on 8 vCPUs (AMD EPYC).", "the free atom in HSE06, in our DFT code (1 atoms): 280 s on 8 vCPUs (Intel Xeon).", "the free atom in DD-PBE0, in our DFT code (1 atoms): 101 s on 8 vCPUs (AMD EPYC 9755).", "the guest's own crystal, relaxed in r²SCAN, in our DFT code (1 atoms): 18 s on 8 vCPUs (Intel Xeon).", "the guest's own crystal, relaxed in r²SCAN+rVV10, in our DFT code (1 atoms): 19 s on 8 vCPUs (Intel Xeon).", "the guest's own crystal, relaxed in PBEsol, in our DFT code (1 atoms): 13 s on 8 vCPUs (Intel Xeon)."]}